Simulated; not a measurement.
{"stack_from_the_bottom_up": "TiC(001) | Mo(110)", "subject": "The electrical resistance and the adhesion of a clean, sharp join of two conductors, as at the floor of a via in a chip's wiring.", "series": ["Sharp joins with TiC(001) (what changes is the other conductor, and with it the match of the lattices)", "Sharp joins with Mo(110) (what changes is the other conductor, and with it the match of the lattices)"], "method": {"structure": "Plane-wave PAW r²SCAN in our DFT code, at 0 K, with a smooth cutoff centred on 450 eV and no spin–orbit coupling. The slab has 84 atoms and 48 Å², with vacuum beyond it and a dipole correction. Its crystals share one plane lattice, at which each bulk was relaxed along the normal. Each lead's outer planes keep that bulk's spacing, and the upper ones move as one block. The rest was relaxed with 16 k-points in the plane and 0.2 eV of Gaussian smearing, without spin.", "search": "The learned potentials PET-MAD-XS and PET-MAD proposed forms, in 450 relaxations and short anneals. Those varied each crystal's translation and twin, and the number of each lead's atoms at its face (by whole formula units), which come from or go to its bulk. 2 of 2 independent searches ended within 0.01 J/m² of PET-MAD's lowest. r²SCAN relaxed 3 forms, and the lowest that kept both leads' crystals whole is given. The faces, their terminations and orientation, and the repeat were chosen, and not searched. The interfaces were kept sharp, so mixing and reaction weren't tried.", "resistance": "Landauer transmission at zero bias between two semi-infinite perfect crystals, from plane-wave PAW DFT in our DFT code, in r²SCAN, PBEsol and LAK (the meta-GGA of Lebeda, Aschebrock and Kümmel), all on one structure. The junction's potential comes from a slab of 169 atoms, with about 15 Å or more of each crystal, k-points that span 57 Å or more, Fermi–Dirac occupations at 300 K and no search for lower electronic states. Each crystal's potential comes from a bulk run of its own. The plane waves fade out smoothly around 450 eV in r²SCAN, 390 eV in PBEsol and 570 eV in LAK. The conductance per area, G, is averaged over the electrons' energies at 300 K, with the atoms at rest, and is summed over 112 inequivalent k-points in r²SCAN, on a fixed mesh of 22×10. With G₁ and G₂ the perfect crystals' ballistic conductances, the specific resistance is 1/G − (1/G₁ + 1/G₂)/2, a formula that takes the arriving electrons' directions to be randomised. 1 fΩ m² is 10⁻¹⁵ Ω m².", "adhesion": "The work of adhesion parts two materials. A bare lead is left with a perfect, pure face, for which any atoms come from or go to its bulk. Each half keeps the stack's plane lattice, and was shaken and relaxed by r²SCAN, with no search for reconstructions. The energies are single points with 36 k-points and 0.15 eV of smearing, extrapolated to none, each with a search for lower electronic states, which tries other magnetic orders in r²SCAN only. PBEsol and RPBE use r²SCAN's structures, scaled evenly to their own mean volume of the two leads."}, "checks_and_errors": {"resistance": "This method missed its lab check. On sharp joins of 27 pairs of elemental metals, the main method differed from the resistances measured in cold, mostly sputtered multilayers by a factor of 1.8 on average, with 16 too high, and several off by over threefold. A magnet counted by a quarter of the sum of its two spins' resistances. Without the 4 pairs that mix most in those samples the mean factor was 1.6. Where two pairs' measurements differ by over 75%, it ordered them rightly 83% of the time. Through a layer of h-BN it was many orders of magnitude under the one measurement, whose transferred sheet may not have been in clean contact. We found no usable measurement for a conducting liner, a residue or a compound's join. As a second code, SIESTA with TBtrans repeated 88 of our smaller junctions in PBEsol, on the same structures and by the same formula. Of those, 53 had a liner or residue, and 81 were drawn at random. It gave no result on 2 more. It hadn't finished 2 more. Our DFT code's whole resistance differed from SIESTA's by a median 1.9%, and by at most 17%.", "adhesion": "Works of adhesion missed our lab check, on 12 similar pairs, nearly all with Cu. Clean cells at 0 K differed from the measurements, most of which were made hot, by 99% of their size on average (10 too high).", "our_tests_of_these_stacks": "In 12 stacks, longer leads with refined k-points moved the resistance by under 4%, but by 9% through graphene. In eight, denser k-points moved the work by under 1%. Relaxing 4 Å more of each lead moved the work by up to 3%, and the resistance by up to 4% in six joins and by 5, 9 and 21% through three crystalline films. In 12 joins drawn at random, a search of twice the effort from another seed found a form over 0.01 J/m² lower once, by 0.02 J/m². Another orientation can change both values far more. ", "limits": "A real join is often rough, mixed or contaminated. A small repeat has no widely spaced misfit dislocations, and fixes the crystals' orientation and strain."}, "layers_in_r²SCAN": {"lower TiC": {"crystal": "rock salt", "surface_cells": 5, "principal_strains_in_the_plane_percent": [1.5, 1.0], "strain_along_the_normal_percent": -0.6}, "upper Mo": {"crystal": "bcc", "surface_cells": 7, "principal_strains_in_the_plane_percent": [-0.9, -1.4], "strain_along_the_normal_percent": 1.1, "least_angle_between_its_closest_rows_of_metal_atoms_and_those_of_the_crystal_below_deg": 9}, "atoms_added_to_the_lower_and_the_upper_lead's_perfect_face": [0, -1]}, "resistance": {"by_method": {"r²SCAN": {"specific_resistance_fOhm_m2": 6.64, "conductance_per_fOhm_m2": 0.1143, "perfect_crystal's_ballistic_conductance_per_fOhm_m2": {"lower TiC": 0.296, "upper Mo": 1.18}, "percent_of_channels_reflected": {"lower TiC": 61.4, "upper Mo": 90.3}, "percent_that_must_reflect_for_want_of_a_channel_at_the_same_wavevector_of_this_cell": {"lower TiC": 0.0, "upper Mo": 75.0}, "change_in_the_resistance_on_every_other_k_point_percent": 1.9}, "PBEsol": {"specific_resistance_fOhm_m2": 6.29, "conductance_per_fOhm_m2": 0.1191, "perfect_crystal's_ballistic_conductance_per_fOhm_m2": {"lower TiC": 0.294, "upper Mo": 1.23}, "percent_of_channels_reflected": {"lower TiC": 59.5, "upper Mo": 90.3}, "percent_that_must_reflect_for_want_of_a_channel_at_the_same_wavevector_of_this_cell": {"lower TiC": 0.0, "upper Mo": 76.0}, "change_in_the_resistance_on_every_other_k_point_percent": 3.4}, "LAK": {"specific_resistance_fOhm_m2": 6.63, "conductance_per_fOhm_m2": 0.1143, "perfect_crystal's_ballistic_conductance_per_fOhm_m2": {"lower TiC": 0.298, "upper Mo": 1.14}, "percent_of_channels_reflected": {"lower TiC": 61.7, "upper Mo": 89.9}, "percent_that_must_reflect_for_want_of_a_channel_at_the_same_wavevector_of_this_cell": {"lower TiC": 0.0, "upper Mo": 74.0}, "change_in_the_resistance_on_every_other_k_point_percent": 2.4}}, "range_across_methods_as_percent_of_their_mean": 5.3, "what_it_adds_to_a_via_of_10_by_10_nm_in_r²SCAN_ohm": 66.4, "specific_resistance_if_the_join_scattered_every_electron_at_random_from_r²SCAN's_leads_fOhm_m2": 2.11}, "adhesion": {"lower TiC | upper Mo": {"work_of_adhesion_J_m2": {"r²SCAN": 3.43, "PBEsol": 3.77, "RPBE": 2.92}, "work_functions_of_the_parted_faces_in_r²SCAN_eV": {"lower half": 4.61, "upper half": 4.63}}}, "with_copper_for_comparison": {"TiC(001) | Cu(111)": {"specific_resistance_fOhm_m2": {"r²SCAN": 40.1, "PBEsol": 35.8, "LAK": 41.3}, "work_of_adhesion_J_m2": {"r²SCAN": 1.99, "PBEsol": 2.18, "RPBE": 1.49}}, "Cu(111) | Mo(110)": {"specific_resistance_fOhm_m2": {"r²SCAN": 1.46, "PBEsol": 1.39, "LAK": 1.53}, "work_of_adhesion_J_m2": {"r²SCAN": 3.58, "PBEsol": 3.82, "RPBE": 2.85}}}, "bonds_and_charges_in_r²SCAN": {"lower TiC | upper Mo": {"spacing_of_the_two_first_layers_A": 2.15, "their_ranges_of_heights_A": [0.73, 0.29], "pairs_of_the_two_materials": {"C-Mo": {"shortest_A": 2.1, "within_2.65_A": {"per_nm2": 12.5, "mean_A": 2.16}}, "Ti-Mo": {"shortest_A": 2.6, "within_3.48_A": {"per_nm2": 41.7, "mean_A": 3.09}}}, "atoms_at_the_interface": {"lower TiC": {"C": {"atoms": 5, "mean_bader_charge_e": -1.79}, "Ti": {"atoms": 5, "mean_bader_charge_e": 1.68}}, "upper Mo": {"Mo": {"atoms": 6, "mean_bader_charge_e": 0.17}}}}, "the leads' deeper relaxed planes": {"lower TiC": {"C": {"atoms": 10, "mean_bader_charge_e": -1.83}, "Ti": {"atoms": 10, "mean_bader_charge_e": 1.78}}, "upper Mo": {"Mo": {"atoms": 14, "mean_bader_charge_e": 0.01}}}, "net_bader_charge_e_per_nm2": {"lower TiC": -2.1, "upper Mo": 2.1}}, "structure": {"about": "The relaxed slab. Its first 20 atoms and its next 14 are perfect crystal, which the lower and the upper lead continue.", "cell_A": [[4.3917, 0.0, 0.0], [-2.1959, 10.9233, 0.0], [0.0, 0.0, 33.0]], "atoms_A": [["C", 2.196, 0.0, 8.651], ["C", 0.0, 2.185, 8.651], ["C", 2.196, 4.369, 8.651], ["C", 0.0, 6.554, 8.651], ["C", 2.196, 8.739, 8.651], ["Ti", 0.0, 0.0, 8.651], ["Ti", 2.196, 2.185, 8.651], ["Ti", 0.0, 4.369, 8.651], ["Ti", 2.196, 6.554, 8.651], ["Ti", 0.0, 8.739, 8.651], ["C", 0.0, 0.0, 6.5], ["C", 2.196, 2.185, 6.5], ["C", 0.0, 4.369, 6.5], ["C", 2.196, 6.554, 6.5], ["C", 0.0, 8.739, 6.5], ["Ti", 2.196, 0.0, 6.5], ["Ti", 0.0, 2.185, 6.5], ["Ti", 2.196, 4.369, 6.5], ["Ti", 0.0, 6.554, 6.5], ["Ti", 2.196, 8.739, 6.5], ["Mo", 0.001, 0.0, 24.011], ["Mo", 0.001, 9.363, 24.011], ["Mo", 2.197, 7.803, 24.011], ["Mo", 0.001, 6.242, 24.011], ["Mo", 2.197, 4.682, 24.011], ["Mo", 0.001, 3.121, 24.011], ["Mo", 2.197, 1.561, 24.011], ["Mo", 0.001, 1.561, 26.263], ["Mo", 2.197, 0.0, 26.263], ["Mo", 2.197, 9.363, 26.263], ["Mo", 0.001, 7.803, 26.263], ["Mo", 2.197, 6.242, 26.263], ["Mo", 0.001, 4.682, 26.263], ["Mo", 2.197, 3.121, 26.263], ["C", 0.0, 0.0, 15.656], ["C", 2.195, 2.245, 15.178], ["C", 0.0, 4.402, 15.061], ["C", 2.195, 6.521, 15.061], ["C", 0.0, 8.678, 15.178], ["Ti", 2.196, 0.0, 15.22], ["Ti", 0.0, 2.284, 15.023], ["Ti", 2.195, 4.403, 14.928], ["Ti", 0.0, 6.52, 14.928], ["Ti", 2.196, 8.639, 15.023], ["C", 2.196, 0.0, 13.085], ["C", 0.0, 2.16, 12.969], ["C", 2.195, 4.367, 12.898], ["C", 0.0, 6.557, 12.898], ["C", 2.196, 8.763, 12.969], ["Ti", 0.0, 0.0, 12.917], ["Ti", 2.196, 2.161, 12.96], ["Ti", 0.0, 4.371, 12.881], ["Ti", 2.196, 6.553, 12.881], ["Ti", -0.001, 8.763, 12.96], ["C", 0.0, 0.0, 10.836], ["C", 2.196, 2.171, 10.799], ["C", 0.0, 4.359, 10.774], ["C", 2.196, 6.564, 10.774], ["C", 0.0, 8.752, 10.799], ["Ti", 2.196, 0.0, 10.802], ["Ti", 0.0, 2.181, 10.793], ["Ti", 2.196, 4.357, 10.781], ["Ti", 0.0, 6.566, 10.78], ["Ti", 2.195, 8.743, 10.793], ["Mo", 2.197, 6.277, 17.151], ["Mo", -0.002, 4.646, 17.151], ["Mo", 2.198, 2.856, 17.243], ["Mo", 0.005, 1.336, 17.446], ["Mo", 2.191, 9.587, 17.446], ["Mo", -0.003, 8.067, 17.243], ["Mo", 2.193, 7.793, 19.511], ["Mo", 0.001, 6.25, 19.455], ["Mo", 2.194, 4.673, 19.455], ["Mo", 0.003, 3.13, 19.511], ["Mo", 2.198, 1.563, 19.549], ["Mo", 0.0, 0.0, 19.623], ["Mo", -0.003, 9.36, 19.549], ["Mo", 2.196, 9.346, 21.792], ["Mo", 0.0, 7.792, 21.749], ["Mo", 2.197, 6.234, 21.729], ["Mo", 0.0, 4.69, 21.729], ["Mo", 2.197, 3.132, 21.749], ["Mo", 0.001, 1.577, 21.792], ["Mo", 2.196, 0.0, 21.78]]}, "run_times": ["r²SCAN relaxation of a bulk crystal, in our DFT code (2 atoms): 9 s on 16 vCPUs (Intel Xeon Platinum 8488C).", "r²SCAN relaxation of a bulk crystal, in our DFT code (1 atoms): 4 s on 8 vCPUs (AMD EPYC).", "r²SCAN relaxation of the bulk crystals on their common plane lattice, in our DFT code (2 atoms): 30 s on 16 vCPUs (Intel Xeon).", "search for the stack's forms with the learned potentials PET-MAD-XS and PET-MAD, 2 runs (84 atoms): 464 to 485 s each on 16 vCPUs (AMD EPYC, Intel Xeon).", "r²SCAN relaxation of the stack, in our DFT code, 3 runs (84 to 85 atoms): 367 to 535 s each on 16 vCPUs (AMD EPYC, Intel Xeon).", "r²SCAN single point of a strained bulk crystal, in our DFT code (1 atoms): 23 s on 16 vCPUs (AMD EPYC).", "r²SCAN single point, in our DFT code, 3 runs (35 to 84 atoms): 644 to 2,165 s each on 16 vCPUs (Intel Xeon).", "r²SCAN relaxation of one of the parted halves, in our DFT code, 2 runs (35 to 50 atoms): 78 to 86 s each on 16 vCPUs (Intel Xeon).", "PBEsol relaxation of a bulk crystal, in our DFT code (2 atoms): 12 s on 16 vCPUs (Intel Xeon).", "PBEsol relaxation of a bulk crystal, in our DFT code (1 atoms): 6 s on 8 vCPUs (AMD EPYC).", "PBEsol single point, in our DFT code, 3 runs (35 to 84 atoms): 204 to 604 s each on 16 vCPUs (AMD EPYC).", "RPBE relaxation of a bulk crystal, in our DFT code (2 atoms): 5 s on 16 vCPUs (AMD EPYC).", "RPBE relaxation of a bulk crystal, in our DFT code (1 atoms): 6 s on 8 vCPUs (AMD EPYC).", "RPBE single point, in our DFT code, 3 runs (35 to 84 atoms): 213 to 624 s each on 16 vCPUs (AMD EPYC).", "PBEsol single point of a strained bulk crystal, in our DFT code (1 atoms): 22 s on 16 vCPUs (Intel Xeon 6975P-C).", "RPBE single point of a strained bulk crystal, in our DFT code (1 atoms): 45 s on 16 vCPUs (AMD EPYC).", "r²SCAN transmission in our DFT code (169 atoms): 97 s on one H100.", "PBEsol transmission in our DFT code (169 atoms): 103 s on one H100.", "LAK transmission in our DFT code (169 atoms): 128 s on one H100."]}